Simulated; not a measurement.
{"formula": "KNO3", "space_group": "Pnma", "property": "the electronic and static permittivities, Born charges and optical vibrations at Γ", "method": {"name": "the dielectric response, starting from the crystal as relaxed in r²SCAN+rVV10", "program": "our DFT code", "run_in": "r²SCAN+rVV10", "as_run": ["Our DFT code calculated the response to a field by perturbation theory in r²SCAN, and the vibrations at Γ from displacements in r²SCAN+rVV10, for the relaxed crystal."], "by_quantity": ["birefringence: r²SCAN, of the electrons alone, at long wavelengths; in size", "electronic permittivity: r²SCAN", "refractive index: r²SCAN, of the electrons alone, at long wavelengths"], "in_general": "Perturbation theory gives the electronic permittivity and, except in most magnets, the Born charges. Where it can't take the ground state's functional, another stands in. Harmonic vibrations give the ions' part. Against measurements, r²SCAN's electronic permittivity was typically 5% off (HSE06's 2%), at worst 31% high or 66% low, and the top frequency 3%. Across 120 crystals, r²SCAN's static permittivity was typically 4% off below 20, and 21% above. Our DFT code gives the electrons' response and force constants. A repeat uses VASP. Our own scripts take slopes where runs give only forces or Berry phases, impose symmetry and sum rules, find the modes, and apply Gonze and Lee's formulas."}, "notes": ["Our DFT code calculated the response to a field by perturbation theory in r²SCAN, and the vibrations at Γ from displacements in r²SCAN+rVV10, for the relaxed crystal."], "values": {"electronic_permittivity": "2.12 (in r²SCAN)", "static_permittivity": 4.0, "refractive_index": "1.457 (in r²SCAN)", "birefringence": "0.167 (in r²SCAN)", "lowest_optical_vibration_at_Γ_in_cm⁻¹": 53, "highest_vibration_at_Γ_without_the_longitudinal_shift_in_cm⁻¹": 1474, "highest_vibration_at_Γ_with_the_longitudinal_shift_in_cm⁻¹": 1480}, "structure": {"cell": {"a": 6.051, "b": 5.387, "c": 9.135}, "sites": [["K", "4c", 0.245, 0.25, 0.0835], ["N", "4c", 0.0973, 0.25, 0.7458], ["O", "4c", 0.1011, 0.25, 0.6086], ["O", "8d", 0.0973, 0.0484, 0.8146]], "relaxed_in": "r²SCAN+rVV10", "starting_structure": "a measured one from the Crystallography Open Database"}, "notes_on_the_results": {"notes": ["Electronic permittivity ε∞, with the ions held: 1.81 along a, 2.28 along b and 2.28 along c, with a mean of 2.12. Well below the gap and above the vibrations, the mean gives a refractive index of 1.457, and the birefringence is 0.167.", "Born charges in e, as means over directions: K +1.19, N +1.70 (principal values +0.23, +2.42 and +2.45), O1 −0.96 (principal values −1.74, −0.70 and −0.44), O2 −0.97 (principal values −1.75, −0.71 and −0.44).", "Static permittivity, with the ions free and the cell held: 3.66 along a, 4.23 along b and 4.18 along c, with a mean of 4.02. Of the 1.90 that the ions add to the mean, 0.61 comes from the vibration at 132 cm⁻¹ (kinetic energy 61% K and 30% O), 0.50 from that at 172 cm⁻¹ (56% K and 36% O) and 0.48 from that at 176 cm⁻¹ (57% K and 35% O). The polar vibrations' mean frequency, weighted by what each adds and taken over inverse squares, is 161 cm⁻¹. That leaves out those under 132 cm⁻¹, which together add only 0.08.", "Optical vibrations at Γ, without the longitudinal shift, run from 53 to 1474 cm⁻¹, and number 57. The lowest one's kinetic energy is 49% O, 36% K and 14% N, and the highest one's 70% N and 30% O. With the field that a long polar wave brings, the highest frequency in any direction is 1480 cm⁻¹."]}, "run_times": {"this_calculation": ["Our DFT code, r²SCAN+rVV10 finite-difference Γ-point phonons with their ground state (20 atoms, 36 k-points): 77 s on 16 vCPUs (AMD EPYC).", "Our DFT code, r²SCAN DFPT permittivity and Born charges with their ground state (20 atoms, 36 k-points, further k-points of its own for the field's response): 8 s on 16 vCPUs (AMD EPYC).", "Together these used 23 vCPU-minutes."]}}